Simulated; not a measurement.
{"formula": "GdCo5", "space_group": "P6/mmm", "property": "orbital make-up of the electronic states", "method": {"name": "r²SCAN, with Löwdin's projections of the states", "program": "our DFT code", "known_error": "In our tests on 61 crystals, our DFT code and VASP agreed within 0.05 eV on a centre and 1 point on a share nine times in ten, but another choice of orbitals often changes a share by 10 to 60% of itself, and typically moves a centre by 0.1 eV, or by 0.3 for an early metal's d and 0.7 for a metal's p."}, "notes": ["Our DFT code projects the states on free atoms' orbitals, made orthogonal by Löwdin's method, and our own script averages over energy, so counts and shares are approximate.", "A shell's centre is the mean energy of the middle 80% of its filled states, over all its element's atoms, and its marks are the means around their 10% and 90% points. Its count includes its share of the bonds, so a formally empty shell has one too.", "r²SCAN puts Gd's filled 4f states about 3 eV too high, and its empty ones too low.", "Energies are from the Fermi level, and states are counted down to −12 eV, or −17 for Gd 5d. A shell may have gaps between its marks, so its centre is a mean and needn't be a level. Weight in a distant band can pull a mark far out, and the centre too.", "Densities of states are of both spins, and are converged to about 5%, except beside narrow peaks and in dips. Those at the Fermi level are averaged over about 0.1 eV, so beside a steep edge they take in its tail.", "The rest of the states lies in shells that aren't named, such as most elements' outer s, or in no orbital, as between the atoms. Most metals' empty p shells aren't projected on, so their neighbours' counts and shares take in part of that weight.", "The d shell of Gd is wide enough to take in part of the neighbours' states, so its weight in the filled states and at the Fermi level can be too high.", "These states are calculated without spin–orbit coupling, which would split Gd 4f.", "The remaining notes are on the crystal's structure and ground state.", "r²SCAN can give a metal moments that are too large, or that the real one lacks, and can choose the wrong order."], "caution": "The crystal's structure or ground state is in some doubt; see the notes after the results.", "structure": {"cell": {"a": 5, "c": 3.874}, "sites": [["Gd", "1a", 0, 0, 0], ["Co", "2c", "1/3", "2/3", 0], ["Co", "3g", 0.5, 0, 0.5]], "relaxed_in": "r²SCAN", "starting_structure": "a measured one from the Crystallography Open Database"}, "values": {"filled_shells": {"Gd 5d": {"electrons_per_atom": 2.5, "centre_eV": -2.93, "lower_mark_eV": -5.4, "upper_mark_eV": -0.7}, "Gd 4f": {"electrons_per_atom": 7.0, "centre_eV": -4.98, "lower_mark_eV": -5.0, "upper_mark_eV": -4.9}, "Co 3d": {"electrons_per_atom": 7.7, "centre_eV": -2.87, "lower_mark_eV": -4.7, "upper_mark_eV": -1.1}}, "states_at_the_fermi_level_per_eV_per_atom": 0.86, "mean_states_per_eV_per_atom_in_ranges_from_the_fermi_level": {"−1.5 to 0 eV": 0.75, "−0.3 to 0 eV": 0.68, "0 to 0.3 eV": 1.04, "0 to 1.5 eV": 1.13}, "shares_at_the_fermi_level_percent": {"Co 3d": 83, "Gd 5d": 7, "the rest": 10}, "states_at_the_fermi_level_per_eV_per_atom_of_its_element": {"Gd 5d": 0.37, "Gd 4f": 0.017, "Co 3d": 0.85}}, "ground_state": {"method": "r²SCAN", "program": "our DFT code", "energy_above_hull_meV_per_atom": 0, "magnetic_order": "ferrimagnetic"}, "notes_on_the_results": {"notes": ["Within 1.5 eV of the Fermi level the density of states, per eV and atom and averaged over about 0.1 eV, is highest (1.46) at +0.70 eV. It stays above half of that from −0.13 to +1.28 eV. Within 1.5 eV of the Fermi level it is lowest (0.54) at +1.40 eV.", "The remaining notes are on the crystal's structure and ground state.", "Learned potentials relaxed some other structures of this formula and put them higher, and DFT didn't calculate them, so one may still be lower.", "In its magnetic order, a distortion strains the crystal by up to 1.6% and shifts atoms by up to 0.06 Å, which is averaged out in the structure that is given.", "The search for the ground state has two passes, and its times and messages cover both. That descent is used where it ends clearly lower. The competing phases had no such descent, so a magnetic one may have a lower state too, which would raise the crystal against it.", "The filling of the orbitals can lower the symmetry, and so split sites and k-points that would be equivalent. The space group, polarity and names of k-points here are those of the structure with any slight distortion averaged out. To within 0.01 Å, the relaxed atoms themselves have the space group Cmmm."]}, "run_times": {"this_property": ["Our DFT code, r²SCAN single point with density of states (6 atoms, 576 k-points, 3,825-point k-mesh for the density of states, spin-polarised): 3.3 min on 4 vCPUs (Intel Xeon)."]}}